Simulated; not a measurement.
{"formula": "CaTiTeO6", "space_group": "P-31c", "property": "phonon spectrum", "method": {"name": "harmonic phonons by finite displacements in r²SCAN", "program": "The DFT code for the forces and phonopy 4.13 for the interpolation, with our own scripts for the force constants and sums", "known_error": "In our tests of r²SCAN on insulators without moments, the highest optical frequency at Γ, without any longitudinal shift, was typically 1.3% from the measured one (91 crystals) and the entropy at 298 K 1.2% (62), with nine in ten within about 6 and 4%, but one soft polar mode was 30% too low."}, "notes": ["The force constants are from frozen waves at 4 distinct wavevectors, on a superlattice that is at least 10 Å across.", "The LO–TO splitting is from Born charges and ε∞ found by perturbation theory with r²SCAN.", "The optical frequencies at Γ are without the shift of the longitudinal modes.", "The sums over the modes are given whether or not the crystal survives to each temperature, and leave out anharmonicity and thermal expansion.", "An instability between the calculated wavevectors could be missed, as could a weak one to a uniform strain.", "The Debye temperature is that of a Debye spectrum with the same mean frequency, and can lie far from the usual one, which rests on the sound waves.", "The dispersion's lines are in the reciprocal axes of the conventional cell, and run from Γ up to the wave that doubles the primitive cell. A point with * is interpolated, which is least sure for the lowest branches, and can make a real mode imaginary. At ζ = 0 the longitudinal modes have their shift for that direction.", "The values leave out spin–orbit coupling.", "The remaining notes are on the crystal's structure and ground state.", "In a wide-gap oxide of Ti, V, Nb, Ta, Mo or W, the gap in r²SCAN is typically 0 to 15% below the measured edge of absorption, by our tests."], "values": {"has_imaginary_modes": false, "highest_frequency_cm-1": 747, "optical_frequencies_at_gamma_cm-1": [77, 77, 111, 122, 130, 170, 170, 191, 191, 192, 209, 209, 236, 236, 269, 276, 279, 315, 316, 316, 326, 326, 336, 366, 366, 367, 367, 437, 437, 448, 448, 493, 493, 495, 495, 535, 554, 579, 579, 587, 587, 621, 658, 662, 675, 675, 679, 679, 694, 697, 718], "highest_longitudinal_frequency_at_gamma_cm-1": 747, "frequencies_at_zone_boundary_cm-1": {"A": [50, 50, 50, 50, 78, 78, 131, 131, 182, 182, 182, 182, 222, 222, 222, 222, 241, 241, 296, 296, 322, 322, 322, 322, 328, 328, 367, 367, 367, 367, 442, 442, 442, 442, 495, 495, 495, 495, 558, 558, 583, 583, 583, 583, 660, 660, 677, 677, 677, 677, 695, 695, 720, 720], "M": [66, 76, 86, 105, 124, 134, 151, 165, 173, 184, 192, 197, 197, 212, 221, 226, 250, 250, 254, 275, 282, 300, 304, 309, 310, 314, 367, 367, 381, 398, 451, 453, 475, 486, 489, 492, 534, 536, 574, 576, 605, 612, 619, 621, 627, 629, 663, 665, 679, 694, 697, 699, 711, 723], "L": [81, 81, 96, 96, 116, 116, 166, 166, 180, 180, 189, 189, 203, 203, 222, 222, 253, 253, 264, 264, 291, 291, 305, 305, 313, 313, 367, 367, 390, 390, 452, 452, 480, 480, 491, 491, 539, 539, 575, 575, 598, 598, 616, 616, 640, 640, 664, 664, 685, 685, 704, 704, 711, 711]}, "dispersion_cm-1": {"(ζ, 0, 0)": {"ζ = 0": [0, 0, 0, 77, 77, 111, 122, 130, 170, 170, 191, 192, 199, 209, 212, 236, 236, 269, 276, 279, 315, 316, 326, 326, 336, 355, 366, 366, 367, 380, 437, 448, 448, 473, 493, 495, 495, 535, 554, 568, 579, 587, 587, 621, 654, 658, 662, 675, 679, 679, 694, 697, 718, 747], "ζ = 1/4*": [52, 64, 70, 96, 119, 124, 135, 135, 174, 176, 179, 184, 193, 211, 220, 232, 233, 246, 271, 277, 295, 310, 316, 318, 336, 346, 368, 370, 376, 392, 440, 448, 464, 481, 492, 495, 532, 539, 545, 574, 594, 595, 600, 616, 644, 661, 662, 665, 679, 685, 699, 701, 701, 738], "ζ = 1/2": [66, 76, 86, 105, 124, 134, 151, 165, 173, 184, 192, 197, 197, 212, 221, 226, 250, 250, 254, 275, 282, 300, 304, 309, 310, 314, 367, 367, 381, 398, 451, 453, 475, 486, 489, 492, 534, 536, 574, 576, 605, 612, 619, 621, 627, 629, 663, 665, 679, 694, 697, 699, 711, 723]}, "(ζ, ζ, 0)": {"ζ = 0": [0, 0, 0, 77, 77, 111, 122, 130, 170, 170, 191, 192, 199, 209, 212, 236, 236, 269, 276, 279, 315, 316, 326, 326, 336, 355, 366, 366, 367, 380, 437, 448, 448, 473, 493, 495, 495, 535, 554, 568, 579, 587, 587, 621, 654, 658, 662, 675, 679, 679, 694, 697, 718, 747], "ζ = 1/3*": [99, 99, 115, 115, 130, 131, 148, 148, 165, 165, 197, 204, 207, 215, 215, 220, 243, 243, 260, 260, 290, 290, 312, 312, 333, 333, 344, 346, 387, 397, 452, 455, 463, 463, 507, 513, 531, 531, 585, 585, 604, 612, 612, 614, 625, 625, 664, 664, 695, 695, 695, 705, 708, 708], "ζ = 1/2": [66, 76, 86, 105, 124, 134, 151, 165, 173, 184, 192, 197, 197, 212, 221, 226, 250, 250, 254, 275, 282, 300, 304, 309, 310, 314, 367, 367, 381, 398, 451, 453, 475, 486, 489, 492, 534, 536, 574, 576, 605, 612, 619, 621, 627, 629, 663, 665, 679, 694, 697, 699, 711, 723]}, "(0, 0, ζ)": {"ζ = 0": [0, 0, 0, 77, 77, 111, 130, 135, 170, 170, 191, 191, 209, 209, 225, 236, 236, 269, 276, 307, 315, 316, 316, 326, 326, 336, 366, 366, 367, 367, 437, 437, 448, 448, 493, 493, 495, 495, 554, 562, 579, 579, 587, 587, 658, 662, 675, 675, 679, 679, 694, 697, 718, 722], "ζ = 1/4*": [26, 26, 42, 69, 69, 103, 129, 133, 174, 174, 188, 188, 213, 213, 230, 231, 231, 257, 286, 304, 318, 318, 319, 325, 325, 334, 366, 366, 367, 367, 438, 438, 447, 447, 494, 494, 495, 495, 555, 561, 580, 580, 586, 586, 659, 662, 675, 675, 679, 679, 694, 696, 719, 721], "ζ = 1/2": [50, 50, 50, 50, 78, 78, 131, 131, 182, 182, 182, 182, 222, 222, 222, 222, 241, 241, 296, 296, 322, 322, 322, 322, 328, 328, 367, 367, 367, 367, 442, 442, 442, 442, 495, 495, 495, 495, 558, 558, 583, 583, 583, 583, 660, 660, 677, 677, 677, 677, 695, 695, 720, 720]}}, "density_of_states": {"bin_width_cm-1": 40, "percent_of_modes": [0, 3, 6, 5, 9, 8, 6, 7, 5, 6, 0, 7, 4, 4, 6, 6, 7, 9, 1]}, "mean_frequency_cm-1": 391, "mean_frequency_by_element_cm-1": {"Ca": 194, "Ti": 310, "Te": 248, "O": 461}, "debye_temperature_of_the_mean_frequency_K": 750, "widest_gap_cm-1": 36, "branch_groups": [{"branches": 30, "range_cm-1": [0, 401], "kinetic_energy_percent": {"O": 48, "Ca": 20, "Te": 16, "Ti": 16}}, {"branches": 24, "range_cm-1": [437, 747], "kinetic_energy_percent": {"O": 90}}], "zero_point_energy_meV_per_atom": 72.8, "vibrational_free_energy_meV_per_atom": {"50 K": 73, "100 K": 71, "200 K": 64, "298 K": 49, "600 K": -30, "1000 K": -190}, "vibrational_entropy_J_per_K_mol_atoms": {"50 K": 1.0, "100 K": 4.0, "200 K": 11.1, "298 K": 17.5, "600 K": 32.1, "1000 K": 44.1}, "isochoric_heat_capacity_J_per_K_mol_atoms": {"50 K": 2.3, "100 K": 6.8, "200 K": 13.9, "298 K": 18.2, "600 K": 22.8, "1000 K": 24.1}, "isochoric_specific_heat_at_298_K_J_per_g_K": 0.526, "mean_on_site_force_constant_N_per_m": {"Ca": 101, "Ti": 355, "Te": 751, "O": 233}, "rms_displacement_along_one_axis_at_298_K_Å": {"Ca": 0.087, "Ti": 0.08, "Te": 0.066, "O": 0.085}, "rms_displacement_along_one_axis_at_0_K_Å": {"Ca": 0.049, "Ti": 0.042, "Te": 0.03, "O": 0.055}, "rms_displacement_by_axis_at_298_K_Å": {"Ca": {"c": 0.077, "perpendicular to c": 0.091}, "Ti": {"c": 0.1, "perpendicular to c": 0.067}, "Te": {"c": 0.073, "perpendicular to c": 0.062}, "O": {"c": 0.088, "perpendicular to c": 0.083}}}, "structure": {"cell": {"a": 5.161, "c": 10.01}, "sites": [["Ca", "2b", 0, 0, 0], ["Ti", "2c", "1/3", "2/3", 0.25], ["Te", "2d", "2/3", "1/3", 0.25], ["O", "12i", 0.0062, 0.3759, 0.6434]], "relaxed_in": "r²SCAN", "starting_structure": "a calculated one from the Alexandria database"}, "ground_state": {"method": "r²SCAN", "program": "dft", "energy_above_hull_meV_per_atom": 0, "magnetic_order": "none"}, "notes_on_the_results": {"notes": ["The zone's boundary is listed only where a wave doubles the cell. The softest mode there has 43% of its kinetic energy on Te, 32% on O and 16% on Ti, and moves the atoms mostly perpendicular to c."]}, "run_times": {"this_property": ["r²SCAN single point (18 atoms, 96 k-points): 13 s on 4 vCPUs (AMD EPYC).", "r²SCAN single point, 47 runs: from 8 s (18 atoms, 96 k-points) to 32 s (36 atoms, 48 k-points) on 16 vCPUs (AMD EPYC), summing to 16 min.", "r²SCAN DFPT permittivity and Born charges with their ground state (18 atoms, 48 k-points, further k-points of its own for the field's response): 16 s on 16 vCPUs (AMD EPYC).", "phonopy, phonon spectrum and thermal properties from given force constants (18 atoms): 17 s on 4 vCPUs (Intel Xeon).", "phonopy, phonon density of states from given force constants (18 atoms): 6 s on 4 vCPUs (Intel Xeon).", "phonopy, phonon dispersion from given force constants (18 atoms): 2 s on 4 vCPUs (Intel Xeon).", "Together these used 4.3 vCPU-hours."]}}